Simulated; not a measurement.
{"property": "adsorption energy", "adsorbate": "NbCl5", "adsorbate_name": "niobium pentachloride", "adsorbate_formula": "Cl5Nb", "surface": "bare CoSi₂(111), ending in a Si–Co–Si trilayer", "series": ["Adsorption of the compounds MCl5 on bare CoSi₂(111), ending in a Si–Co–Si trilayer, changing the central atom M", "Adsorption of NbCl5 on bare silicides and aluminides, changing the compound"], "definition": "The energy of the slab with one adsorbate, less those of the relaxed clean slab and the free adsorbate, so that a negative one means binding. It has no zero-point, thermal or spin–orbit term.", "method": "Plane-wave PAW DFT, with a dipole correction and Gaussian smearing of 0.2 eV, extrapolated to none. r²SCAN+rVV10 relaxed the slabs at a cutoff of 570 eV with a shifted 3×3 mesh. rev-vdW-DF2 and vdW-DF2 each relaxed the lowest structure and its references again, with no search of its own (so a looser form may be lower in it) and with the slab scaled to its own lattice, at 510 eV (570 for vdW-DF2). The free adsorbate is in a box, at Γ with 0.01 eV of smearing. The DFT code's cutoffs are the middle of a smooth edge, and its single points have its search for lower electronic states. Its runs with the adsorbate are spin-polarised, with a free moment.", "slab": "The slab was cut from the bulk crystal, with 3 Si–Co–Si trilayers. The lowest is held at the bulk's places. Its cell has 54 Si and 27 Co, and one adsorbate on one side, which is 0.91 per nm².", "search": "The learned potential PET-MAD with D3 and another learned potential proposed poses from 208 starts and 48 further moves. DFT took a few steps in 13 trials, and went on to relax 6. The search was for the whole molecule, and didn't look for its reactions, whose products may lie much lower. Starts were put in contact, so a barrier may lie between the gas and a structure here.", "known_errors": "This sort of face wasn't checked against measurements. On others r²SCAN+rVV10 mostly bound small adsorbates too strongly, with mean errors of 23% for atoms, radicals and CO on bare metals, 31% for other molecules there and 41% on bare conducting compounds. Against the RPA on its own structures, on Cu, Ru, Mo and TiN, r²SCAN+rVV10 bound molecules more strongly by 0.42 eV on average (44%, in 38 cases), and atoms and radicals by 0.45 eV (12%, in 17). rev-vdW-DF2 did so by 21% and 13%. In 70 random cases, two searches that were at least as thorough as this one differed by over 0.05 eV in five (by up to 1.2 eV, or about 50%), and in a sixth only one of them found a minimum with the molecule whole. So a lower structure is missed in a few per cent or more. In 25 cases, 1.3 to 2 times the area moved the energy by 0.02 eV on average (1%), and 0.19 at most. On ten metallic faces two more held layers moved CO's and O's energies by 0.06 eV on average (2%), and by 0.13 at most.", "doubts": ["Some of these results are doubtful; see the notes after them."], "adsorption_energy_eV": {"r²SCAN+rVV10": -2.05, "rev-vdW-DF2": -1.59, "vdW-DF2": 0.18}, "agreement": "The functionals disagree on the sign, which is negative only in r²SCAN+rVV10 and rev-vdW-DF2. They span 2.23 eV, or 109% of r²SCAN+rVV10's value.", "lower_product_from_another_start": {"about": "So in r²SCAN+rVV10 the whole adsorbate is at best metastable. The barrier to this wasn't calculated and may be high, and other products may lie lower.", "spin": "Unlike the main structure, this one was calculated without spin, and wasn't tested for a magnetic state.", "binding": "It is split into Cl3Nb (bonded to the surface's Co and Si) and 2 × Cl (bonded to the surface's Si). Within the adsorbate 2 Nb–Cl bonds opened.", "energy_from_the_same_zero_eV": {"r²SCAN+rVV10": -3.08, "rev-vdW-DF2": -2.57, "vdW-DF2": -1.17}}, "in_r²SCAN+rVV10": {"geometry": {"about": "A bond here is a distance within 0.4 Å of the sum of two covalent radii, or 0.3 Å with H.", "binding": "Its Nb is bonded to 3 Co and 4 Si of the surface; 1 of its Cl is bonded to 1 Co and 1 Si of the surface; 3 of its Cl are each bonded to 1 Si of the surface.", "bonds_to_the_surface": {"adsorbate Nb (which had bonds to 5 Cl) to surface Co": {"ang": [2.74, 3.14, 3.14], "bond_index_ICOBI": [0.3, 0.21, 0.21]}, "adsorbate Nb (which had bonds to 5 Cl) to surface Si": {"ang": [2.75, 2.75, 2.86, 3.08], "bond_index_ICOBI": [0.35, 0.35, 0.33, 0.09]}, "adsorbate Cl (which had bonds to 1 Nb) to surface Co": {"ang": [2.32], "bond_index_ICOBI": [0.22]}, "adsorbate Cl (which had bonds to 1 Nb) to surface Si": {"ang": [2.2, 2.2, 2.21, 2.29], "bond_index_ICOBI": [0.6, 0.59, 0.58, 0.51]}}, "height_of_its_lowest_Nb_over_the_outermost_Si_ang": 1.64, "its_most_changed_bonds_free_and_adsorbed_ang": {"Nb–Cl": [[2.273, 2.865], [2.272, 2.564], [2.324, 2.584], [2.324, 2.579]]}, "largest_move_in_the_slab_but_for_H_ang": {"Co": 0.32}, "shortest_distance_to_its_periodic_images_ang": 6.33}, "parts_of_the_energy_eV": {"straining_the_slab": 0.54, "straining_the_adsorbate": 5.08, "between_its_periodic_images_without_the_slab": 0.0, "joining_the_two_in_those_shapes": -7.67}, "rVV10's_term_within_the_whole_eV": -0.77, "bader_charges_e": {"net_on_the_adsorbate's_atoms": -1.56, "at_its_closest_bonds_before_and_after": {"adsorbate Cl (which had bonds to 1 Nb)": [-0.47, -0.63], "surface Co": [-1.02, -0.67], "adsorbate Nb (which had bonds to 5 Cl)": [2.41, 1.69], "surface Si": [0.41, 0.79]}}, "dipole_of_the_free_adsorbate_debye": 0.01, "work_function_clean_and_covered_eV": [5.33, 5.53], "d_band_centre_of_the_clean_site_from_the_fermi_level_eV": {"Co": -1.28}, "moments_muB": {"free_adsorbate": 0.0, "clean_slab": 0.0, "slab_with_the_adsorbate": 0.66, "of_which_on_the_adsorbate_by_hirshfeld": 0.73}, "vibrations": {"about": "Harmonic and unscaled. The slab is fixed but for atoms bonded to the adsorbate (unless 6.5 or more times as heavy as their partner), so some modes are partly the slab's. The zero-point change is with all of it fixed. The adsorbed list has only modes with over 12% of their kinetic energy on the adsorbate, so it may lack the Co–Nb, Nb–Si and Si–Cl stretching against the surface, in which mostly the slab's lighter atom moves. Modes against the surface are rough, and those under 100 cm⁻¹ aren't listed.", "free_per_cm": [433, 431, 396, 392, 320, 182, 182, 176, 147, 147], "adsorbed_per_cm": [416, 414, 395, 380, 364, 341, 261, 248, 244, 228, 220, 211, 210, 204, 195, 187, 186, 178, 170, 164, 156, 130, 120, 108, 102], "change_of_zero_point_energy_on_adsorption_eV": 0.01}, "other_relaxed_structures": [{"binding": "Its Nb is bonded to 1 Co and 2 Si of the surface; 2 of its Cl are each bonded to 1 Co and 1 Si of the surface.", "closest_bonds": ["adsorbate Nb (which had bonds to 5 Cl) to surface Co, 2.52 Å", "adsorbate Cl (which had bonds to 1 Nb) to surface Si, 2.24 Å"], "spin": "Unlike the main structure, this one was calculated without spin, and wasn't tested for a magnetic state.", "energy_from_the_same_zero_eV": -1.85}, {"binding": "Its Nb is bonded to 1 Co and 2 Si of the surface; 2 of its Cl are each bonded to 1 Si of the surface.", "closest_bonds": ["adsorbate Nb (which had bonds to 5 Cl) to surface Co, 2.58 Å", "adsorbate Cl (which had bonds to 1 Nb) to surface Si, 2.18 Å"], "spin": "Unlike the main structure, this one was calculated without spin, and wasn't tested for a magnetic state.", "energy_from_the_same_zero_eV": -1.78}, {"binding": "Its Nb is bonded to 1 Co and 2 Si of the surface; 3 of its Cl are each bonded to 1 Si of the surface.", "closest_bonds": ["adsorbate Nb (which had bonds to 5 Cl) to surface Co, 2.53 Å", "adsorbate Cl (which had bonds to 1 Nb) to surface Si, 2.17 Å"], "spin": "Unlike the main structure, this one was calculated without spin, and wasn't tested for a magnetic state.", "energy_from_the_same_zero_eV": -1.72}], "structure": {"about": "In Å, from the slab's nearest atom, with z along the outward normal.", "cell_ang": [[11.259, 0.0, 0.0], [-5.629, 9.75, 0.0], [0.0, 0.0, 29.0]], "adsorbate": ["Nb 2.03 -0.91 1.62", "Cl 2.03 1.95 1.81", "Cl 2.03 -3.39 2.24", "Cl 2.02 -0.71 3.99", "Cl -0.44 -0.32 2.13", "Cl 4.49 -0.33 2.13"], "nearest_atoms_of_the_slab": ["Si 0.00 0.00 0.00", "Si 4.06 0.00 0.00", "Si 2.03 -3.28 0.03", "Si 2.03 3.41 0.05", "Co 2.03 1.02 -0.32", "Si 2.03 -1.02 -1.45", "Co 0.23 -2.12 -0.65", "Co 3.83 -2.12 -0.65", "Co -1.72 1.15 -0.79", "Co 5.78 1.15 -0.79", "Co 2.03 -5.40 -0.72", "Si 0.22 2.22 -1.36", "Si 3.84 2.22 -1.36", "Si 5.79 -3.21 0.02", "Si -1.73 -3.21 0.01", "Si -1.71 -1.08 -1.43", "Si 5.77 -1.08 -1.43", "Si -3.60 0.07 -0.10"]}}, "as_the_other_functionals_relaxed_it": {"rev-vdW-DF2": {"lattice_longer_by_percent": 0.8, "bond_from_its_Nb_to_Co_ang": 2.72}, "vdW-DF2": {"lattice_longer_by_percent": 3.1, "binding": "Its Nb is bonded to 1 Co and 3 Si of the surface; 1 of its Cl is bonded to 1 Co of the surface; 3 of its Cl are each bonded to 1 Si of the surface.", "bond_from_its_Nb_to_Co_ang": 2.85}}, "orbital_levels_from_the_vacuum_eV": {"about": "An empty level within 1.2 eV of the vacuum is left out.", "r²SCAN+rVV10": {"free_adsorbate": {"highest_filled": -8.13, "lowest_empty": -4.95}}}, "notes_on_the_results": {"doubts": ["It counts as whole, but has 1 Nb–Cl bond stretched by over 18%, and so has gone part of the way to a reaction."]}, "runs_below": "They are those on the slab with its adsorbate, and any that ran out of memory. The references' had like inputs, and are left out with their warnings. The first steps were stopped after six on purpose, which the DFT code can call a failure.", "run_times": ["relaxations with a learned potential, and not DFT (87 atoms): 28 s on one shared H100.", "search for poses with the learned potential PET-MAD-S 1.6.0 and D3 (87 atoms): 910 s on 16 vCPUs (AMD EPYC).", "r²SCAN+rVV10 first steps from several poses in the DFT code, 4 runs (87 atoms): 501 to 1,153 s each on 8 vCPUs (AMD EPYC).", "r²SCAN+rVV10 relaxation, 4 runs (87 atoms): 268 to 1,180 s each on 8 vCPUs (AMD EPYC, Intel Xeon).", "r²SCAN+rVV10 forces at displaced structures, for vibrations, in the DFT code (87 atoms): 10,196 s on 8 vCPUs (AMD EPYC).", "r²SCAN+rVV10 single point, 2 runs (87 atoms): 781 to 3,178 s each on 16 vCPUs (AMD EPYC, Intel Xeon).", "r²SCAN+rVV10 relaxation (87 atoms): 248 s on 16 vCPUs (AMD EPYC).", "r²SCAN+rVV10 single point, 4 runs (87 atoms): 280 to 606 s each on 8 vCPUs (AMD EPYC, Intel Xeon).", "rev-vdW-DF2 relaxation (87 atoms): 339 s on 16 vCPUs (AMD EPYC).", "rev-vdW-DF2 single point, 2 runs (87 atoms): 89 to 204 s each on 8 vCPUs (Intel Xeon).", "vdW-DF2 relaxation (87 atoms): 678 s on 16 vCPUs (AMD EPYC).", "vdW-DF2 single point (87 atoms): 291 s on 16 vCPUs (AMD EPYC).", "rev-vdW-DF2 relaxation (87 atoms): 167 s on 8 vCPUs (AMD EPYC).", "vdW-DF2 relaxation (87 atoms): 464 s on 8 vCPUs (Intel Xeon).", "vdW-DF2 single point (87 atoms): 114 s on 8 vCPUs (Intel Xeon).", "r²SCAN+rVV10 forces at displaced structures, for vibrations, in the DFT code (87 atoms): 11,154 s on 16 vCPUs (AMD EPYC)."]}